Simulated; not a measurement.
{"title": "Li dissolved in Ru₂Al₃", "series": ["Guests in Ru₂Al₃, on the Al site", "Guests in Ru₂Al₃, on the Ru site", "Li in intermetallic compounds, on a host atom's site"], "method": "Plane-wave PAW DFT in our DFT code, in a neutral periodic cell of the ideal crystal, of fixed size, at 0 K, with no zero-point energy or spin–orbit coupling. The learned potential PET-MAD-S 1.6 proposed starting structures, and gives none of the values. r²SCAN relaxed them with quicker settings: a 2×2×2 k-mesh, a smearing of 0.2 eV, coarser grids, larger cores for a host's late metals, and plane waves that fade out around 390 eV. r²SCAN's energies are single points at those structures, on a 5×5×5 mesh (interpolated from a coarser one) with that cutoff at 450 eV and a search for lower electronic and magnetic states, and are extrapolated from a smearing of 0.1 eV to none. PBEsol, RPBE and optB86b-vdW gave single points on the coarse mesh, with spin only where r²SCAN has moments and with those structures stretched to each one's own lattice, and take r²SCAN's correction for the mesh.", "definitions": "A solution energy is that of putting one guest atom in the crystal, and is positive where that costs energy. The guest comes from body-centred cubic Li. A removed host atom goes to a reservoir at either of two limits. Each is where the host meets that pure element (hexagonal close-packed Ru; face-centred cubic Al) or, if that comes first, where the other element's vacancies cost nothing. Each method has its own limits, which are named as in r²SCAN. These are outer bounds, which ignore antisites, the host's other compounds and any that the guest would form. A relaxation volume is by how much the defect would swell the crystal at a fixed shape (which the bulk modulus also assumes), from the cell's pressure. The strain energy is roughly what that swelling would take off the solution energy, and hasn't been taken off. A route's highest saddle includes the making of any vacancy, and so is its activation energy in equilibrium, along its easiest direction. Routes and sites that aren't listed aren't compared, and may be lower.", "known_errors": "These solution energies haven't been checked against measurements. In compounds, activation energies were on average 51% off the measured ones, and 9 of 10 were too high. That misses our mark for the values. In tests, a final mesh 1.6 times as dense moved 9 solution energies by 0.03 eV on average (0.9% of their size, and 0.06 eV at most). Cells of twice the size moved 15 solution energies by 0.05 eV on average (1.4% of their size, and 0.19 eV at most). VASP in our DFT code's place moved 9 solution energies by 0.01 eV on average (0.3% of their size, and 0.03 eV at most).", "doubts": ["Some of these results are doubtful; see the notes after them."], "host": {"name": "Ru₂Al₃", "structure": "Os₂Al₃ type", "space_group": "I4/mmm (139)", "r²SCAN lattice constants, Å": [3.077, 3.077, 14.287], "r²SCAN bulk modulus, GPa": 194, "supercell": "125 sites, at least 13.01 Å from their images", "formation energy, eV per atom": {"r²SCAN": -0.77, "PBEsol": -0.67, "RPBE": -0.67, "optB86b-vdW": -0.67}, "r²SCAN mean Bader charges, e": {"Ru": -2.96, "Al": 1.98}, "r²SCAN chemical potentials, in eV from the pure elements'": {"Ru-rich": {"Ru": 0.0, "Al": -1.28}, "Al-rich": {"Ru": -1.91, "Al": 0.0}}}, "sites": {"on the Ru site": {"solution energy, eV": {"against pure Ru": {"r²SCAN": 1.59, "PBEsol": 1.38, "RPBE": 1.41, "optB86b-vdW": 1.41}, "Ru-rich": {"r²SCAN": 1.59, "PBEsol": 1.38, "RPBE": 1.41, "optB86b-vdW": 1.41}, "Al-rich": {"r²SCAN": -0.33, "PBEsol": -0.29, "RPBE": -0.27, "optB86b-vdW": -0.27}}, "agreement": "r²SCAN, PBEsol, RPBE and optB86b-vdW put its value against pure Ru from 1.38 to 1.59 eV, a spread of 13% of r²SCAN's value.", "in r²SCAN": {"guest's nearest atoms' distances, Å": {"Al": [2.61, 2.61, 2.61, 2.62, 2.67, 2.67, 2.67, 2.67, 3.15], "Ru": [2.79, 3.03, 3.04, 3.04, 3.04]}, "guest's Bader charge, e": 0.82, "guest's Bader volume, Å³": 3.0, "guest's moment, μB": 0.0, "relaxation volume, Å³": 2.4, "those distances in the perfect crystal, Å": {"Al": [2.51, 2.51, 2.51, 2.51, 2.65, 2.65, 2.65, 2.65, 2.86], "Ru": [3.02, 3.08, 3.08, 3.08, 3.08]}, "guest's distance from the site, Å": 0.17, "largest move of a host atom, Å": 0.12, "strain energy of the fixed cell, eV": 0.0, "atoms around the guest (x y z from it, Å)": "Al 1.54 1.54 1.44; Al 1.54 -1.54 1.44; Al -1.54 1.54 1.44; Al -1.54 -1.54 1.44; Al 1.61 1.61 -1.39; Al -1.62 1.61 -1.39; Al 1.61 -1.62 -1.39; Al -1.61 -1.62 -1.39; Ru 0.00 0.00 -2.79; Ru 0.00 3.03 0.16; Ru 3.03 0.00 0.16; Ru 0.00 -3.03 0.16; Ru -3.03 0.00 0.16; Al 0.00 0.00 3.15"}}, "on the Al site": {"solution energy, eV": {"against pure Al": {"r²SCAN": 1.65, "PBEsol": 1.52, "RPBE": 1.42, "optB86b-vdW": 1.41}, "Ru-rich": {"r²SCAN": 0.38, "PBEsol": 0.4, "RPBE": 0.3, "optB86b-vdW": 0.3}, "Al-rich": {"r²SCAN": 1.65, "PBEsol": 1.52, "RPBE": 1.42, "optB86b-vdW": 1.41}}, "agreement": "r²SCAN, PBEsol, RPBE and optB86b-vdW put its value against pure Al from 1.41 to 1.65 eV, a spread of 15% of r²SCAN's value.", "in r²SCAN": {"guest's nearest atoms' distances, Å": {"Ru": [2.56, 2.56, 2.56, 2.56, 2.95], "Al": [2.63, 2.63, 2.63, 2.63, 2.76, 3.05, 3.05, 3.05, 3.05]}, "guest's Bader charge, e": 0.83, "guest's Bader volume, Å³": 2.8, "guest's moment, μB": 0.0, "relaxation volume, Å³": -2.0, "those distances in the perfect crystal, Å": {"Ru": [2.51, 2.51, 2.51, 2.51, 2.86], "Al": [2.7, 2.7, 2.7, 2.7, 2.77, 3.08, 3.08, 3.08, 3.08]}, "guest's distance from the site, Å": 0.03, "largest move of a host atom, Å": 0.12, "strain energy of the fixed cell, eV": 0.0, "atoms around the guest (x y z from it, Å)": "Ru 1.55 1.55 1.32; Ru -1.55 1.55 1.32; Ru 1.55 -1.55 1.32; Ru -1.55 -1.55 1.32; Al 1.50 -1.50 -1.57; Al 1.50 1.50 -1.57; Al -1.50 1.50 -1.57; Al -1.50 -1.50 -1.57; Al 0.00 0.00 2.76; Ru 0.00 0.00 -2.95; Al 3.05 0.00 0.05; Al 0.00 3.05 0.05; Al -3.05 0.00 0.05; Al 0.00 -3.05 0.05", "each Wyckoff site's energy over the lowest, with the quicker settings, eV": [["2a", 0.62], ["4e", 0.0]]}}}, "compared": {"Ru-rich": {"lowest of these sites": {"r²SCAN": "Al site", "PBEsol": "Al site", "RPBE": "Al site", "optB86b-vdW": "Al site"}, "each route's highest saddle over the guest on its lowest site, eV": {"by Ru vacancies": {"r²SCAN": 6.74, "PBEsol": 6.28, "RPBE": 6.1, "optB86b-vdW": 6.24}, "by Al vacancies": {"r²SCAN": 2.98, "PBEsol": 2.92, "RPBE": 2.63, "optB86b-vdW": 2.73}}, "lowest of these routes": {"r²SCAN": "by Al vacancies", "PBEsol": "by Al vacancies", "RPBE": "by Al vacancies", "optB86b-vdW": "by Al vacancies"}}, "Al-rich": {"lowest of these sites": {"r²SCAN": "Ru site", "PBEsol": "Ru site", "RPBE": "Ru site", "optB86b-vdW": "Ru site"}, "each route's highest saddle over the guest on its lowest site, eV": {"by Ru vacancies": {"RPBE": 3.31, "optB86b-vdW": 3.46}, "by Al vacancies": {"r²SCAN": 6.24, "PBEsol": 5.85, "RPBE": 5.44, "optB86b-vdW": 5.52}}, "lowest of these routes": {"r²SCAN": "by Ru vacancies", "PBEsol": "by Ru vacancies", "RPBE": "by Ru vacancies", "optB86b-vdW": "by Ru vacancies"}}}, "notes_on_the_results": {"doubts": ["The route by Ru vacancies has doubts, which its own record lists.", "The route by Al vacancies has doubts, which its own record lists."]}, "run_times": ["r²SCAN relaxation of the perfect supercell, in our DFT code (125 atoms): 48 s on 16 vCPUs (AMD EPYC).", "r²SCAN single points at the full cutoff, on the fine mesh with a search for lower electronic states, and on the coarse mesh, in our DFT code, 3 runs (125 atoms): 29 to 32 s each on one H100.", "single points in PBEsol, RPBE, optB86b-vdW, in our DFT code, 3 runs (125 atoms): 10 to 12 s each on one H100.", "relaxations of a reference crystal or molecule in each functional, in our DFT code, 8 runs (1 to 5 atoms): 5 to 53 s each on 8 vCPUs (AMD EPYC, Intel Xeon).", "a search for single sites' forms with the learned potential PET-MAD-S 1.6, which only proposes structures, 2 runs (125 atoms): 104 to 168 s each on 4 vCPUs (AMD EPYC).", "r²SCAN relaxations of one site, in our DFT code, 2 runs (125 atoms): 47 to 68 s each on 8 vCPUs (AMD EPYC)."]}